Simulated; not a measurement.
{"material": "amorphous SiO₂/largely crystalline HfO₂ with an oxide layer of 75% Nb and 25% Ba", "family": "dipole layers between amorphous silica and largely crystalline hafnia", "design": {"dopant": "Nb", "codopant": "Ba", "share": 25}, "added_cations_1e14_per_cm2": {"Ba": 1.81, "Nb": 5.44}, "method": "Learned potentials made this structure. NEP89 quenched the two films, and PET-MAD relaxed them, and then, with every mass set to 25 u, melted the middle of the stack at 5000 K, held it at 3200 K for 4.5 ps, cooled it to 1400 K in 9 ps and then to 100 K, and relaxed it. r²SCAN at 500 eV (PAW, Γ point, dipole correction) then relaxed it for up to 12 steps, towards 0.12 eV/Å. Atoms tagged 0 stayed where the potentials put them, and those tagged 2 moved as one body. The undoped stacks' and crystalline oxides' values were calculated beforehand in the DFT code, with the same PAW files. A threshold shift is the vacuum step of a blank, which is the same stack with a layer of HfO₂, less this stack's.", "check_against_measurements": "This method missed its check: for six elements, differences between mean shifts were 0.32 V off, where 0.25 was allowed and predicting no change gives 0.44. That supports a large change's direction, and not its size. The other quantities are unchecked. No measured shift was compared for Ba. No measured shift was compared for Nb.", "limits": "There is no silicon channel, gate metal or fixed charge, and the layer was put at the interface by hand. The potentials have no explicit long-range electrostatics. PET-MAD's energies favour large dipoles more than r²SCAN's do, so it probably exaggerates differences between layers. The slab's free faces can set its gap. The melt's height is fixed by an assumed volume for each oxide, which the added thickness mostly repeats.", "note": "This is one small glass. Its step scatters from glass to glass by 0.6 to 1.2 V, depending on the layer, so only the mean of many is a prediction. A state's shares are as the DFT code divides it among the atoms, and another division would give other shares.", "zero_of_the_shifts": "The blank only adds HfO₂ to HfO₂, which should shift nothing, yet its vacuum step lies 0.26 ± 0.05 V from that of the stack with no layer, for an unknown cause. So the zero of these shifts is unsure by about that much, and those from the blank were mostly more negative than the measured ones.", "threshold_shift_of_all_cells_V": {"mean": -0.672, "standard_error": 0.066, "cells": 127, "mean_from_the_stack_with_no_layer": -0.406}, "r2SCAN": {"vacuum_step_hafnia_less_silica_eV": -0.388, "slab_gap_eV": 2.53, "highest_filled_state_shares": {"O": 0.94, "Si": 0.04, "Hf": 0.0, "Nb": 0.0, "Ba": 0.02}, "lowest_empty_state_shares": {"O": 0.34, "Si": 0.0, "Hf": 0.03, "Nb": 0.62, "Ba": 0.01}, "threshold_shift_V": -1.998, "largest_force_left_eV_per_angstrom": 0.116, "dopants": {"Ba": {"effective_coordination_number": 4.88, "oxygen_bond_angstrom": 2.6, "share_of_its_oxygens_on_Si": 0.75, "share_of_its_oxygens_on_Hf": 0.0}, "Nb": {"effective_coordination_number": 4.65, "oxygen_bond_angstrom": 1.924, "share_of_its_oxygens_on_Si": 0.15, "share_of_its_oxygens_on_Hf": 0.77}}, "Si_O_Si_bridges": 43, "oxygens_on_one_Si": 10, "O_O_bonds": 0}, "structure_from_the_learned_potentials": {"cell_angstrom": [10.5, 10.5, 30.0], "elements": "O Si Si Si O O O Si O O O Si Si O Si O Si Si Si O Si O O Si O O O Si Si O O O O O Si O O Si O O Si O O O O Si O O Si O O O O Si O Si O O O Si Si O O Si O O O O O O O O Hf O O Hf O O O O Hf O O Hf Hf O Hf O O O Hf O Hf O O O O O Hf O Hf O O O Hf O O Hf O O Hf Hf O O Hf O O O O Hf Hf O O O O Hf O Hf O O Hf O O O Hf O O O Hf O Hf O O Hf O Nb O Nb Ba O O O O O Nb O O O O O O Ba O Nb O Nb Nb O O", "tags": "1110001111100100011011100101100111000101100000110010101100000111001000012121221112122112221111122121211122121111212222112211112222121122222211211111111111111111111111111", "positions_angstrom": [[5.899, 5.368, 13.203], [6.841, 6.282, 12.21], [6.738, 6.941, 9.213], [1.159, 3.825, 6.074], [6.919, 7.622, 6.089], [6.469, 1.469, 6.311], [9.939, 4.404, 10.084], [8.277, 4.515, 10.261], [2.639, 8.339, 13.48], [7.7, 0.879, 11.279], [3.352, 1.24, 10.703], [8.874, 3.632, 6.399], [10.361, 4.846, 8.574], [1.7, 5.356, 16.867], [3.841, 4.795, 5.877], [1.033, 4.197, 7.66], [7.846, 0.888, 6.988], [7.226, 1.513, 9.86], [3.347, 10.171, 10.298], [4.77, 3.497, 5.478], [9.027, 8.312, 13.345], [10.137, 0.713, 10.471], [5.07, 7.773, 13.239], [8.081, 8.376, 6.973], [1.217, 0.791, 8.31], [7.888, 5.025, 11.753], [1.856, 8.238, 7.491], [1.199, 8.48, 14.124], [0.636, 10.373, 9.522], [8.982, 2.022, 6.692], [10.392, 9.069, 8.943], [6.332, 7.035, 10.82], [5.638, 1.486, 9.808], [0.03, 7.628, 13.328], [2.26, 1.358, 7.208], [3.602, 4.779, 7.476], [3.718, 9.927, 8.701], [9.184, 0.407, 11.744], [2.317, 4.683, 5.285], [7.759, 3.045, 9.948], [4.604, 2.256, 10.827], [7.567, 8.204, 8.532], [1.594, 2.268, 6.059], [10.159, 4.002, 5.447], [4.715, 6.122, 5.556], [6.066, 3.047, 6.361], [3.246, 6.853, 11.324], [5.265, 2.635, 12.177], [0.318, 7.854, 7.966], [0.245, 6.421, 8.74], [4.163, 9.334, 11.396], [8.157, 9.908, 6.432], [1.912, 2.174, 12.912], [4.162, 3.597, 8.419], [9.57, 1.343, 13.019], [4.567, 4.914, 14.134], [7.372, 3.883, 5.837], [3.384, 2.216, 8.02], [7.768, 0.681, 8.574], [3.17, 9.232, 7.324], [5.41, 7.195, 6.566], [4.09, 3.682, 10.026], [7.705, 5.663, 9.308], [3.747, 7.992, 12.268], [5.585, 6.609, 8.081], [2.811, 0.039, 6.431], [1.79, 9.754, 10.449], [9.612, 7.793, 6.846], [8.996, 4.578, 7.722], [4.389, 8.449, 6.634], [5.712, 3.369, 7.933], [4.673, 5.859, 15.498], [4.174, 10.493, 24.286], [4.226, 8.021, 16.69], [5.646, 10.494, 22.902], [2.729, 0.081, 20.606], [2.881, 8.751, 24.659], [8.166, 6.993, 22.707], [5.707, 6.192, 18.176], [6.726, 8.508, 21.016], [2.224, 6.985, 20.332], [8.17, 3.494, 22.708], [4.676, 10.472, 20.021], [4.174, 3.494, 24.289], [6.758, 5.247, 23.193], [1.561, 5.232, 21.092], [5.509, 7.731, 15.16], [5.641, 6.995, 22.899], [0.075, 1.744, 24.71], [0.074, 8.745, 24.712], [10.081, 9.962, 16.071], [4.409, 2.931, 20.102], [6.244, 3.316, 20.295], [2.37, 10.195, 18.693], [0.511, 1.211, 16.139], [2.921, 10.495, 22.701], [5.322, 8.743, 24.714], [8.844, 9.07, 14.749], [9.426, 3.494, 24.29], [1.729, 8.847, 21.077], [1.508, 5.248, 23.187], [1.827, 1.785, 21.021], [8.708, 9.654, 19.942], [7.57, 4.324, 16.293], [1.511, 1.746, 23.186], [0.39, 6.997, 22.896], [6.272, 5.204, 21.052], [6.761, 1.744, 23.194], [0.984, 8.077, 15.726], [6.886, 1.661, 21.133], [3.638, 5.944, 17.435], [8.978, 7.866, 20.523], [5.646, 3.495, 22.902], [7.83, 6.858, 19.305], [1.51, 8.746, 23.185], [0.395, 10.496, 22.896], [0.073, 5.246, 24.712], [5.319, 5.245, 24.715], [6.907, 1.541, 18.655], [2.565, 3.614, 20.299], [9.424, 6.995, 24.289], [8.172, 10.488, 22.709], [6.281, 9.437, 18.247], [10.029, 8.738, 17.648], [6.478, 1.996, 16.086], [6.823, 10.421, 20.111], [2.919, 3.496, 22.705], [9.429, 10.492, 24.288], [8.132, 5.247, 24.663], [8.135, 1.746, 24.664], [5.828, 6.88, 20.09], [2.879, 5.25, 24.658], [4.98, 3.428, 14.7], [7.189, 7.067, 16.089], [6.76, 8.745, 23.192], [2.914, 7.004, 22.703], [0.394, 3.497, 22.897], [2.882, 1.747, 24.658], [4.171, 6.996, 24.287], [5.323, 1.744, 24.715], [4.044, 9.359, 18.259], [7.378, 4.071, 18.752], [8.132, 8.744, 24.665], [0.996, 3.316, 16.79], [3.128, 4.999, 13.585], [4.361, 2.496, 16.249], [9.057, 9.349, 12.096], [7.566, 5.867, 17.418], [1.941, 4.825, 11.594], [3.454, 5.463, 19.448], [0.176, 7.112, 19.611], [7.807, 7.251, 13.1], [9.51, 5.988, 17.363], [4.319, 3.884, 17.372], [0.492, 7.162, 17.518], [6.161, 9.664, 15.265], [4.137, 7.945, 19.869], [2.291, 7.437, 18.243], [8.421, 0.572, 16.735], [4.581, 0.627, 17.048], [2.606, 2.452, 15.73], [7.269, 2.863, 13.509], [9.656, 2.967, 17.596], [0.713, 1.748, 14.09], [0.159, 3.381, 14.794], [6.555, 0.114, 16.753], [7.884, 2.74, 17.428], [1.772, 3.146, 18.585], [0.79, 10.067, 14.236]]}, "structure_after_r2SCAN": {"cell_angstrom": [10.5, 10.5, 30.0], "elements": "O Si Si Si O O O Si O O O Si Si O Si O Si Si Si O Si O O Si O O O Si Si O O O O O Si O O Si O O Si O O O O Si O O Si O O O O Si O Si O O O Si Si O O Si O O O O O O O O Hf O O Hf O O O O Hf O O Hf Hf O Hf O O O Hf O Hf O O O O O Hf O Hf O O O Hf O O Hf O O Hf Hf O O Hf O O O O Hf Hf O O O O Hf O Hf O O Hf O O O Hf O O O Hf O Hf O O Hf O Nb O Nb Ba O O O O O Nb O O O O O O Ba O Nb O Nb Nb O O", "tags": "1110001111100100011011100101100111000101100000110010101100000111001000012121221112122112221111122121211122121111212222112211112222121122222211211111111111111111111111111", "positions_angstrom": [[5.965, 5.424, 13.169], [6.901, 6.358, 12.197], [6.742, 6.945, 9.203], [1.159, 3.825, 6.074], [6.919, 7.622, 6.089], [6.469, 1.469, 6.311], [9.939, 4.405, 10.079], [8.276, 4.525, 10.252], [2.768, 8.397, 13.462], [7.716, 0.882, 11.274], [3.345, 1.261, 10.694], [8.874, 3.632, 6.399], [10.361, 4.846, 8.574], [1.757, 5.488, 16.792], [3.841, 4.795, 5.877], [1.033, 4.197, 7.66], [7.846, 0.888, 6.988], [7.223, 1.515, 9.863], [3.354, 10.195, 10.291], [4.77, 3.497, 5.478], [9.137, 8.366, 13.299], [10.157, 0.763, 10.432], [5.197, 7.819, 13.166], [8.081, 8.376, 6.973], [1.217, 0.791, 8.31], [7.926, 5.074, 11.734], [1.856, 8.238, 7.491], [1.311, 8.579, 14.069], [0.643, 10.375, 9.519], [8.982, 2.022, 6.692], [10.392, 9.069, 8.943], [6.38, 7.085, 10.806], [5.636, 1.496, 9.813], [0.15, 7.709, 13.274], [2.26, 1.358, 7.208], [3.602, 4.779, 7.476], [3.718, 9.927, 8.701], [9.221, 0.458, 11.716], [2.317, 4.683, 5.285], [7.758, 3.05, 9.957], [4.598, 2.274, 10.829], [7.567, 8.204, 8.532], [1.594, 2.268, 6.059], [10.159, 4.002, 5.447], [4.715, 6.122, 5.556], [6.066, 3.047, 6.361], [3.341, 6.91, 11.274], [5.285, 2.659, 12.164], [0.318, 7.854, 7.966], [0.245, 6.421, 8.74], [4.221, 9.392, 11.371], [8.157, 9.908, 6.432], [1.946, 2.35, 12.799], [4.162, 3.597, 8.419], [9.62, 1.419, 12.966], [4.626, 5.017, 14.094], [7.372, 3.883, 5.837], [3.384, 2.216, 8.02], [7.768, 0.681, 8.574], [3.17, 9.232, 7.324], [5.41, 7.195, 6.566], [4.084, 3.692, 10.023], [7.676, 5.644, 9.284], [3.848, 8.038, 12.23], [5.585, 6.609, 8.081], [2.811, 0.039, 6.431], [1.799, 9.763, 10.453], [9.612, 7.793, 6.846], [8.996, 4.578, 7.722], [4.389, 8.449, 6.634], [5.712, 3.369, 7.933], [4.738, 5.969, 15.444], [4.204, 10.627, 24.182], [4.29, 8.14, 16.626], [5.676, 10.628, 22.797], [2.774, 0.216, 20.506], [2.911, 8.885, 24.554], [8.196, 7.127, 22.603], [5.77, 6.308, 18.091], [6.791, 8.634, 20.923], [2.282, 7.118, 20.252], [8.199, 3.628, 22.604], [4.735, 10.598, 19.934], [4.204, 3.628, 24.185], [6.788, 5.381, 23.089], [1.604, 5.362, 20.991], [5.562, 7.849, 15.119], [5.671, 7.129, 22.795], [0.105, 1.877, 24.605], [0.104, 8.879, 24.608], [10.19, 10.08, 15.984], [4.479, 3.069, 20.022], [6.31, 3.462, 20.21], [2.439, 10.328, 18.593], [0.616, 1.332, 16.052], [2.95, 10.629, 22.596], [5.352, 8.877, 24.61], [8.956, 9.142, 14.693], [9.456, 3.628, 24.185], [1.774, 8.978, 20.974], [1.537, 5.382, 23.083], [1.875, 1.916, 20.919], [8.786, 9.764, 19.866], [7.638, 4.434, 16.195], [1.541, 1.88, 23.082], [0.42, 7.131, 22.792], [6.341, 5.341, 20.955], [6.791, 1.878, 23.09], [1.087, 8.2, 15.666], [6.917, 1.793, 21.031], [3.699, 6.065, 17.372], [9.026, 7.982, 20.455], [5.676, 3.629, 22.798], [7.887, 6.98, 19.214], [1.54, 8.88, 23.081], [0.425, 10.63, 22.792], [0.102, 5.379, 24.608], [5.349, 5.379, 24.611], [7.012, 1.626, 18.548], [2.624, 3.745, 20.22], [9.454, 7.129, 24.185], [8.202, 10.622, 22.604], [6.379, 9.545, 18.168], [10.138, 8.898, 17.58], [6.542, 2.11, 16.017], [6.896, 10.549, 20.036], [2.948, 3.63, 22.601], [9.458, 10.626, 24.184], [8.162, 5.381, 24.558], [8.165, 1.88, 24.56], [5.892, 7.012, 19.993], [2.908, 5.384, 24.554], [5.04, 3.531, 14.647], [7.234, 7.171, 16.011], [6.789, 8.878, 23.088], [2.944, 7.138, 22.599], [0.423, 3.631, 22.792], [2.912, 1.881, 24.554], [4.201, 7.13, 24.183], [5.352, 1.878, 24.611], [4.117, 9.51, 18.174], [7.436, 4.192, 18.649], [8.162, 8.878, 24.561], [1.076, 3.447, 16.706], [3.18, 5.128, 13.563], [4.427, 2.609, 16.194], [9.15, 9.396, 12.046], [7.623, 5.969, 17.344], [1.95, 4.931, 11.596], [3.52, 5.586, 19.381], [0.224, 7.232, 19.521], [7.931, 7.293, 13.048], [9.552, 6.134, 17.284], [4.396, 4.002, 17.308], [0.552, 7.289, 17.459], [6.247, 9.771, 15.187], [4.202, 8.066, 19.763], [2.346, 7.553, 18.17], [8.512, 0.701, 16.58], [4.679, 0.733, 16.968], [2.679, 2.594, 15.643], [7.324, 2.938, 13.48], [9.726, 3.114, 17.492], [0.789, 1.87, 14.003], [0.204, 3.488, 14.684], [6.656, 0.217, 16.681], [7.958, 2.85, 17.325], [1.85, 3.275, 18.489], [0.914, 10.173, 14.138]]}, "run_times": ["melt and quench of 2 cells with the learned potential PET-MAD, 64 runs (169 atoms): 2,236 to 5,344 s each on 4 vCPUs (AMD EPYC, Intel Xeon).", "r²SCAN relaxation, 127 runs (169 atoms): 127 to 1,087 s each on 16 vCPUs (AMD EPYC, Intel Xeon).", "HSE06 single point, 4 runs (169 atoms): 777 to 958 s each on 16 vCPUs (Intel Xeon)."]}